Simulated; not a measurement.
{"formula": "KSbS2", "space_group": "P2/c", "property": "Bader charges", "method": {"name": "r²SCAN+rVV10, with Bader's analysis of the density", "program": "our DFT code", "known_error": "In our tests on over 100 crystals, our DFT code's and VASP's mean charges of an element differed by 0.01 e in the median, and by about 0.3 e at most, in perchlorates, where our DFT code's match a calculation with all the electrons."}, "notes": ["A Bader charge is not an oxidation state: in a salt it's usually smaller, and in an alloy it also counts how the atoms share the space.", "Our own script averages the atoms' charges, and gives any maximum of the density on a bond between two like atoms of a non-metal or metalloid to those atoms.", "The values leave out spin–orbit coupling.", "The remaining notes are on the crystal's structure and ground state.", "The gap in r²SCAN+rVV10 is typically 20 to 30% too narrow, by our tests."], "structure": {"cell": {"a": 6.254, "b": 6.248, "c": 12.477, "beta": 111.12}, "sites": [["K", "4g", 0.1398, 0.243, 0.1165], ["Sb", "4g", 0.4108, 0.2839, 0.8805], ["S", "4g", 0.2212, 0.2611, 0.6465], ["S", "4g", 0.3574, 0.3308, 0.3821]], "relaxed_in": "r²SCAN+rVV10", "starting_structure": "a calculated one from the Alexandria database"}, "values": {"mean_charges_e": {"K": 0.82, "Sb": 1.19, "S": -1.01}, "mean_basin_volumes_Å3": {"K": 21.0, "Sb": 26.8, "S": 32.8}}, "ground_state": {"method": "r²SCAN+rVV10", "program": "our DFT code", "energy_above_hull_meV_per_atom": 0, "magnetic_order": "none"}, "run_times": {"this_property": ["Our DFT code, r²SCAN+rVV10 single point with Bader charges (16 atoms, 90 k-points): 6 s on 16 vCPUs (AMD EPYC)."]}}